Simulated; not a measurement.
{"formula": "HgIBr3", "space_group": "C2/m", "property": "orbital make-up of the electronic states", "method": {"name": "r²SCAN+rVV10, with Löwdin's projections of the states", "program": "our DFT code", "known_error": "In our tests on 61 crystals, our DFT code and VASP agreed within 0.05 eV on a centre and 1 point on a share nine times in ten, but another choice of orbitals often changes a share by 10 to 60% of itself, and typically moves a centre by 0.1 eV, or by 0.3 for an early metal's d and 0.7 for a metal's p."}, "notes": ["Our DFT code projects the states on free atoms' orbitals, made orthogonal by Löwdin's method, and our own script averages over energy, so counts and shares are approximate.", "A shell's centre is the mean energy of the middle 80% of its filled states, over all its element's atoms, and its marks are the means around their 10% and 90% points. Its count includes its share of the bonds, so a formally empty shell has one too.", "Energies are from the Fermi level, and states are counted down to −17 eV. A shell may have gaps between its marks, so its centre is a mean and needn't be a level. Weight in a distant band can pull a mark far out, and the centre too.", "Densities of states are of both spins, and are converged to about 5%, except beside narrow peaks and in dips. Those at the Fermi level are averaged over about 0.1 eV, so beside a steep edge they take in its tail.", "The rest of the states lies in shells that aren't named, such as most elements' outer s, or in no orbital, as between the atoms. Most metals' empty p shells aren't projected on, so their neighbours' counts and shares take in part of that weight.", "These states are calculated without spin–orbit coupling, which would split Br 4p, Hg 5d and I 5p.", "The remaining notes are on the crystal's structure and ground state.", "The ground state's two gaps alone don't show whether spin–orbit coupling has inverted the bands."], "caution": "The crystal's structure or ground state is in some doubt; see the notes after the results.", "structure": {"cell": {"a": 15.092, "b": 5.179, "c": 12.082, "beta": 126.51}, "sites": [["Hg", "4i", 0.1302, 0, 0.4797], ["I", "4i", 0.3639, 0, 0.9949], ["Br", "4i", 0.07, 0, 0.6963], ["Br", "4i", 0.1505, 0, 0.0819], ["Br", "4i", 0.333, 0, 0.6506]], "relaxed_in": "r²SCAN+rVV10", "starting_structure": "a calculated one from the Alexandria database"}, "values": {"filled_shells": {"Hg 5d": {"electrons_per_atom": 9.9, "centre_eV": -6.78, "lower_mark_eV": -7.5, "upper_mark_eV": -5.9}, "I 5p": {"electrons_per_atom": 4.8, "centre_eV": -2.14, "lower_mark_eV": -5.2, "upper_mark_eV": -0.6}, "Br 4p": {"electrons_per_atom": 5.4, "centre_eV": -2.65, "lower_mark_eV": -5.1, "upper_mark_eV": -1.4}}, "states_at_the_fermi_level_per_eV_per_atom": 0.11, "mean_states_per_eV_per_atom_in_ranges_from_the_fermi_level": {"−1.5 to 0 eV": 0.56, "−0.3 to 0 eV": 0.2, "0 to 0.3 eV": 0.084, "0 to 1.5 eV": 0.094}, "shares_at_the_fermi_level_percent": {"I 5p": 57, "Br 4p": 37, "the rest": 6}, "states_at_the_fermi_level_per_eV_per_atom_of_its_element": {"Hg 5d": 0.0, "I 5p": 0.3, "Br 4p": 0.066}}, "ground_state": {"method": "r²SCAN+rVV10", "program": "our DFT code", "energy_above_hull_meV_per_atom": 100, "magnetic_order": "none"}, "notes_on_the_results": {"notes": ["Within 1.5 eV of the Fermi level the density of states, per eV and atom and averaged over about 0.1 eV, is highest (1.39) at the lower end of that range. Within 1.5 eV of the Fermi level it is lowest (0.064) at +0.05 eV.", "The remaining notes are on the crystal's structure and ground state.", "The crystal's relaxation moved far from the starting structure.", "The ground state's bands, in r²SCAN+rVV10, touch or overlap only slightly, and that functional can close a real gap."]}, "run_times": {"this_property": ["Our DFT code, r²SCAN+rVV10 single point with density of states (10 atoms, 8×8×8 k-mesh, 14×14×14 k-mesh for the density of states): 2.8 min on 16 vCPUs (Intel Xeon)."]}}